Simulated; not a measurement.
{"formula": "Ca3Ir4Si4", "space_group": "I-43m", "property": "surface energy and work function", "of": {"face": "(2 1 1)", "terminations": ["Si, with 2 Si at 0.30 Å beneath it as cut", "CaIrSi, with 2 Ir at 0.84 Å beneath it as cut"]}, "method": {"name": "r²SCAN on a slab", "program": "dft", "known_error": "In our r²SCAN tests, work functions were 0.2 eV too low on average and up to 0.7 (37 faces of 16 crystals), and five elements' mean surface energies within 21% of measurement; compounds' are untested."}, "notes": ["The surface stress is rough: in our test on one face of a metal, it went from 0.8 to 1.9 N/m with the mesh and the thickness.", "The slab's two sides differ, so its energy and stress are their means, and any pair of numbers is in the order of the terminations.", "The slab is bare and stoichiometric. A learned potential (PET-OMat) chose its cut and starting positions, from which r²SCAN relaxed it, with its middle held. A reconstruction may have been missed, and no other thickness was tried.", "The values leave out spin–orbit coupling."], "values": {"mean_surface_energy_J_per_m2": 1.58, "work_function_eV": [3.9, 3.69], "mean_tensile_surface_stress_averaged_over_directions_N_per_m": 0.8, "outer_atoms_move_out_from_slab_middle_A": [{"Si": -0.09}, {"Si": -0.14, "Ir": -0.17, "Ca": -0.18}]}, "structure": {"cell": {"a": 7.421}, "sites": [["Ca", "6b", 0, 0.5, 0.5], ["Ir", "8c", 0.139, 0.139, 0.139], ["Si", "8c", 0.3167, 0.3167, 0.3167]], "relaxed_in": "r²SCAN", "starting_structure": "a measured one from the Crystallography Open Database", "slab": {"atoms": 44, "thickness_A": 12.1, "surface_cell": {"a": 6.43, "b": 10.5, "gamma": 90.0}}}, "ground_state": {"method": "r²SCAN", "program": "dft", "energy_above_hull_meV_per_atom": 0, "magnetic_order": "none"}, "notes_on_the_results": {"notes": ["The cut breaks 8.9 Ca–Si (3.04 Å), 8.9 Ir–Si (2.28 to 2.44 Å), 7.4 Ca–Ir (3.05 Å), 5.9 Ca–Ca (3.71 Å) and 4.4 Ir–Ir (2.92 Å) bonds per nm², besides 11.9 Ca–Si (3.59 Å) contacts, for the two new faces together.", "Another cut of this face gives 1.59 J/m², as the mean of its two sides."]}, "run_times": {"this_property": ["The learned potential PET-OMat, first guess at the structure, which DFT may not use (11 atoms): 12 s on 4 vCPUs (AMD EPYC).", "The learned potential PET-OMat, screening and relaxations of candidate slabs, 3 runs (at most 112 atoms): from 48 s (1 face) to 5.7 min (7 faces) on 16 vCPUs (AMD EPYC), summing to 8.2 min.", "r²SCAN relaxation in a fixed cell, 6 runs (cell with vacuum): from 30 s (33 atoms, 25 k-points, 5 steps) to 3.6 min (66 atoms, 15 k-points, 5 steps) on 16 vCPUs (AMD EPYC), summing to 10 min.", "r²SCAN single point, 9 runs: from 29 s (22 atoms, 81 k-points, cell with vacuum) to 4.2 min (66 atoms, 32 k-points, cell with vacuum) on 16 vCPUs (AMD EPYC), summing to 16 min.", "r²SCAN single point, 2 runs (11 atoms): 4.4 min (1,152 k-points) and 4.5 min (1,053 k-points) on 4 vCPUs (AMD EPYC).", "Together these used 9.9 vCPU-hours.", "These runs were for 6 cuts of its faces together."]}}